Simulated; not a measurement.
{"material": "Pt(111) on ZnAl₂O₄(001) (spinel structure)", "family": "metal films on oxides and halides", "design": {"metal": "Pt(111)", "substrate": "ZnAl2O4(001)"}, "interface": "Pt(111) on ZnAl₂O₄(001) (spinel structure)", "metal_structure": "fcc", "model": "A clean film on a clean face, at 0 K. It is strained to a common cell with at least six of its atoms to a layer, and never to a smaller one or a multiple of that, even where the two lattices match, so it usually meets the face at many different sites. The work of adhesion is the work to part them, or twice the metal's surface energy if that is less. The contact angle follows from it by the Young–Dupré equation.", "method": "r²SCAN+rVV10 with PAW at 450 eV, in the DFT code. The learned potential PET-MAD searched for the face's reconstruction and the film's placing, and DFT relaxed the lowest that it found, with the ceramic's lower half held and the film's outer layers rigid. There is no dipole correction. Each material's crystal and surface energy, and an insulator's band edges, were calculated once beforehand, and aren't among this design's timed runs.", "check_against_measurements": {"summary": "The work of adhesion was compared with published wetting, mostly read at second hand (Harding 1970, Ogino 1973, Li 1992, Gladkikh 2015, and others). Nearly all is of liquid drops, whose works were divided by 0.78, the median ratio of the liquids' measured tensions to the calculated surface energies. On 46 pairs, changes were 0.73 J/m² off, against 0.84 for predicting none, but changes of substrate alone were no better than predicting none, and Fe, Co and Ni on silica came out about 1 J/m² too low. So the least change is supported only for a change of metal. A single contact angle, fitted to all pairs, does better, at 0.60. Pairs that reacted in the laboratory were left out, though some are allowed here, such as Ti on MgO. The angle was not scored, and the height and the barrier are unchecked. Three pairs that were found later, on Y₂O₃ and BaTiO₃, were missed by 0.4 to 0.6 J/m², and leave those figures nearly as they are. Only 16 of the listed crystals were compared, so the rest are unchecked, as are films of Sb, Bi and compounds.", "properties": {"work of adhesion": {"bar": "missed, with an error in a change of 0.73 J/m² where at most 0.45 was allowed, and 73% of signs right where 80% were needed", "least_change_taken_as_resolved": "0.8 J/m²"}}, "failed": {"a work of adhesion's change between two substrates": "an error in a change of 0.68 J/m², against a bar of 0.45 and 0.60 for predicting no change"}}, "warnings": ["This face is polar, so half of its outermost plane was moved to the slab's other side. A real one may be compensated otherwise.", "To fit the cell, the film is strained by over 7% in one direction, far more than a thick film would hold. The work to part is that strained film's, while the metal's surface energy, which sets the contact angle and caps the work of adhesion, is the unstrained one."], "caution": "Some of these results are doubtful; see the notes after them.", "work_of_adhesion_J_per_m2": 1.14, "work_to_part_J_per_m2": 1.14, "work_to_part_before_sides_relax_J_per_m2": 1.92, "work_to_part_by_PET_MAD_J_per_m2": 0.79, "given_back_as_sides_relax_J_per_m2": {"film": 0.29, "ceramic": 0.48}, "contact_angle_degrees": 117, "metal_surface_energy_J_per_m2": 2.1, "ceramic_surface_energy_mean_of_both_faces_J_per_m2": 1.85, "first_layer_above_highest_ceramic_atom_angstrom": 1.75, "first_layer_to_nearest_ceramic_atom": {"Pt–Zn": {"least_angstrom": 2.46, "mean_angstrom": 3.49, "film_atoms": 20, "film_atoms_near_the_least": 2, "near_means_within_angstrom": 0.35}, "Pt–O": {"least_angstrom": 2.11, "mean_angstrom": 2.87, "film_atoms": 20, "film_atoms_near_the_least": 6, "near_means_within_angstrom": 0.35}, "Pt–Al": {"least_angstrom": 2.91, "mean_angstrom": 3.29, "film_atoms": 20, "film_atoms_near_the_least": 14, "near_means_within_angstrom": 0.35}}, "in_the_top_angstrom_of_a_cell_of_the_bare_face": "8 O, 2 Zn and 4 Al", "area_angstrom2": 130.0, "film_principal_strains": [0.0605, -0.0816], "angle_as_laid_between_film_shortest_in_plane_bond_and_face_shortest_repeat_degrees": 8.1, "k_mesh": [2, 2, 1], "electron_barrier_with_HSE06_edges_eV": 3.24, "ceramic_HSE06_gap_on_its_mesh_eV": 6.05, "barrier_range_over_the_middle_atoms_eV": 1.39, "barrier_definition": "The bulk's HSE06 conduction edge, lined up on the electrostatic potential at the slab's middle atoms, less the slab's r²SCAN+rVV10 Fermi level. The range is the span of those atoms' line-ups. That span is between single sites of a thin, relaxed slab, and isn't the mean's error. In 173 test designs the innermost atoms alone moved the mean by at most about 0.25 eV.", "bulk_HSE06_and_r2SCAN_edges_seconds_on_16_CPUs": 11, "structure_relaxed_by_PET_MAD": {"cell_angstrom": [[0.0, 11.401, 0.0], [-11.401, 0.0, 0.0], [0.0, 0.0, 27.04]], "elements": ["Zn", "Zn", "O", "O", "O", "O", "O", "O", "O", "O", "Al", "Al", "Al", "Al", "Al", "Al", "Al", "Al", "O", "O", "O", "O", "O", "O", "O", "O", "Zn", "Zn", "Zn", "Zn", "O", "O", "O", "O", "O", "O", "O", "O", "Al", "Al", "Al", "Al", "Al", "Al", "Al", "Al", "O", "O", "O", "O", "O", "O", "O", "O", "Zn", "Zn", "Zn", "Zn", "O", "O", "O", "O", "O", "O", "O", "O", "Al", "Al", "Al", "Al", "Al", "Al", "Al", "Al", "O", "O", "O", "O", "O", "O", "O", "O", "Zn", "Zn", "Zn", "Zn", "O", "O", "O", "O", "O", "O", "O", "O", "Al", "Al", "Al", "Al", "Al", "Al", "Al", "Al", "O", "O", "O", "O", "O", "O", "O", "O", "Zn", "Zn", "Pt", "Pt", "Pt", "Pt", "Pt", "Pt", "Pt", "Pt", "Pt", "Pt", "Pt", "Pt", "Pt", "Pt", "Pt", "Pt", "Pt", "Pt", "Pt", "Pt", "Pt", "Pt", "Pt", "Pt", "Pt", "Pt", "Pt", "Pt", "Pt", "Pt", "Pt", "Pt", "Pt", "Pt", "Pt", "Pt", "Pt", "Pt", "Pt", "Pt", "Pt", "Pt", "Pt", "Pt", "Pt", "Pt", "Pt", "Pt", "Pt", "Pt", "Pt", "Pt", "Pt", "Pt", "Pt", "Pt", "Pt", "Pt", "Pt", "Pt", "Pt", "Pt", "Pt", "Pt", "Pt", "Pt", "Pt", "Pt", "Pt", "Pt", "Pt", "Pt", "Pt", "Pt", "Pt", "Pt", "Pt", "Pt", "Pt", "Pt"], "positions_angstrom": [[-7.084, 7.123, 5.756], [-1.383, 1.423, 5.756], [-0.003, 11.272, 5.501], [-5.703, 5.571, 5.501], [-11.399, 5.433, 5.569], [-5.698, 11.134, 5.569], [-0.006, 8.817, 5.57], [-5.706, 3.117, 5.57], [-11.4, 2.979, 5.5], [-5.7, 8.68, 5.5], [-7.091, 4.245, 5.832], [-1.391, 9.946, 5.832], [-1.383, 4.301, 5.815], [-7.084, 10.002, 5.815], [-10.012, 4.306, 5.831], [-4.312, 10.006, 5.831], [-4.32, 4.248, 5.815], [-10.02, 9.949, 5.815], [-8.465, 5.52, 5.778], [-2.764, 11.221, 5.778], [-2.939, 5.522, 5.758], [-8.64, 11.222, 5.758], [-8.64, 3.028, 5.777], [-2.939, 8.729, 5.777], [-2.764, 3.028, 5.759], [-8.465, 8.729, 5.759], [-10.009, 1.43, 5.75], [-4.309, 7.131, 5.75], [-0.0, 7.126, 6.504], [-5.701, 1.425, 6.504], [-9.803, 4.288, 7.665], [-4.103, 9.989, 7.665], [-4.108, 4.261, 7.643], [-9.809, 9.962, 7.643], [-7.301, 4.26, 7.666], [-1.6, 9.961, 7.666], [-1.594, 4.288, 7.643], [-7.295, 9.989, 7.643], [-8.533, 2.848, 7.783], [-2.833, 8.549, 7.783], [-2.872, 2.85, 7.751], [-8.572, 8.551, 7.751], [-8.57, 5.701, 7.784], [-2.869, 0.0, 7.784], [-2.83, 5.699, 7.75], [-8.531, 11.4, 7.75], [-1.552, 7.122, 7.805], [-7.253, 1.421, 7.805], [-7.334, 7.128, 7.784], [-1.633, 1.427, 7.784], [-4.069, 7.121, 7.783], [-9.77, 1.421, 7.783], [-9.851, 7.128, 7.806], [-4.15, 1.427, 7.806], [0.0, 9.976, 8.729], [-5.701, 4.276, 8.729], [0.0, 4.276, 8.729], [-5.701, 9.976, 8.729], [-2.844, 8.38, 9.667], [-8.547, 2.646, 9.681], [-8.562, 8.423, 9.622], [-2.846, 2.698, 9.659], [-2.844, 5.862, 9.665], [-8.548, 0.131, 9.628], [-8.562, 5.893, 9.664], [-2.843, 0.154, 9.666], [-9.96, 1.426, 9.668], [-4.288, 7.123, 9.688], [-9.961, 7.121, 9.708], [-4.286, 1.424, 9.713], [-1.418, 7.126, 9.733], [-7.136, 1.424, 9.692], [-1.406, 1.426, 9.684], [-7.155, 7.118, 9.66], [-0.024, 2.692, 9.814], [-5.715, 8.367, 9.804], [-11.408, 8.381, 9.87], [-5.671, 2.689, 9.822], [-11.387, 0.175, 9.823], [-5.677, 5.866, 9.792], [-0.047, 5.86, 9.86], [-5.711, 0.173, 9.829], [-8.546, 5.733, 11.939], [-2.807, 12.625, 12.708], [-2.826, 4.291, 10.831], [-8.554, 9.974, 10.842], [-1.141, 7.142, 11.797], [-6.968, 1.489, 11.651], [-1.218, 1.424, 11.654], [-7.021, 7.052, 11.612], [-10.122, 1.498, 11.644], [-4.547, 7.111, 11.663], [-10.074, 7.057, 11.655], [-4.458, 1.41, 11.661], [-11.286, 11.4, 11.694], [-5.757, 5.661, 11.628], [0.051, 5.673, 11.708], [-5.797, 11.383, 11.686], [-11.275, 8.566, 11.734], [-5.718, 2.874, 11.666], [0.026, 2.886, 11.669], [-5.824, 8.552, 11.658], [-10.12, 4.266, 11.859], [-4.525, 9.963, 11.778], [-10.16, 9.987, 11.873], [-4.506, 4.269, 11.868], [-1.168, 10.002, 11.894], [-6.983, 4.262, 11.829], [-1.195, 4.277, 11.957], [-6.933, 9.973, 11.848], [-2.817, 9.942, 10.828], [-8.548, 2.838, 11.868], [-19.92, 13.147, 14.643], [-15.589, 13.269, 14.693], [-17.765, 14.658, 14.651], [-19.942, 16.129, 14.628], [-10.81, 11.755, 14.731], [-12.977, 13.33, 14.865], [-15.558, 15.988, 13.992], [-17.671, 17.472, 14.648], [-19.952, 18.888, 14.676], [-10.713, 14.652, 14.663], [-12.988, 15.998, 14.128], [-15.562, 18.787, 13.725], [-17.667, 20.216, 14.682], [-19.966, 10.273, 14.688], [-10.84, 17.495, 14.739], [-13.004, 18.812, 13.883], [-15.565, 10.204, 13.856], [-17.689, 11.619, 14.682], [-10.867, 8.872, 14.76], [-12.991, 10.313, 13.983], [-19.11, 11.585, 17.004], [-14.466, 11.113, 16.006], [-16.718, 12.588, 17.061], [-19.026, 14.414, 17.018], [-10.003, 10.344, 17.015], [-12.295, 12.058, 17.114], [-14.548, 14.007, 17.037], [-16.723, 15.679, 16.987], [-18.96, 17.309, 17.02], [-9.997, 13.321, 16.996], [-12.27, 15.172, 16.907], [-14.474, 16.731, 16.225], [-16.574, 18.462, 17.016], [-18.987, 20.169, 17.027], [-9.902, 16.165, 17.028], [-12.403, 18.058, 16.98], [-14.482, 19.535, 15.928], [-16.509, 9.8, 17.013], [-9.932, 18.942, 17.033], [-12.479, 9.375, 16.978], [-18.274, 10.057, 19.273], [-13.713, 9.487, 19.273], [-15.993, 11.197, 19.273], [-18.274, 12.907, 19.273], [-9.152, 8.917, 19.273], [-11.433, 10.627, 19.273], [-13.713, 12.337, 19.273], [-15.993, 14.048, 19.273], [-18.274, 15.758, 19.273], [-9.152, 11.767, 19.273], [-11.433, 13.477, 19.273], [-13.713, 15.188, 19.273], [-15.993, 16.898, 19.273], [-18.274, 18.608, 19.273], [-9.152, 14.618, 19.273], [-11.433, 16.328, 19.273], [-13.713, 18.038, 19.273], [-15.993, 19.748, 19.273], [-9.152, 17.468, 19.273], [-11.433, 19.178, 19.273], [-19.794, 13.097, 21.54], [-15.233, 12.527, 21.54], [-17.513, 14.238, 21.54], [-19.794, 15.948, 21.54], [-10.673, 11.957, 21.54], [-12.953, 13.668, 21.54], [-15.233, 15.378, 21.54], [-17.513, 17.088, 21.54], [-19.794, 18.798, 21.54], [-10.673, 14.808, 21.54], [-12.953, 16.518, 21.54], [-15.233, 18.228, 21.54], [-17.513, 19.938, 21.54], [-19.794, 10.247, 21.54], [-10.673, 17.658, 21.54], [-12.953, 19.368, 21.54], [-15.233, 9.677, 21.54], [-17.513, 11.387, 21.54], [-10.673, 9.107, 21.54], [-12.953, 10.817, 21.54]]}, "structure_relaxed_by_DFT": {"cell_angstrom": [[0.0, 11.401, 0.0], [-11.401, 0.0, 0.0], [0.0, 0.0, 27.04]], "elements": ["Zn", "Zn", "O", "O", "O", "O", "O", "O", "O", "O", "Al", "Al", "Al", "Al", "Al", "Al", "Al", "Al", "O", "O", "O", "O", "O", "O", "O", "O", "Zn", "Zn", "Zn", "Zn", "O", "O", "O", "O", "O", "O", "O", "O", "Al", "Al", "Al", "Al", "Al", "Al", "Al", "Al", "O", "O", "O", "O", "O", "O", "O", "O", "Zn", "Zn", "Zn", "Zn", "O", "O", "O", "O", "O", "O", "O", "O", "Al", "Al", "Al", "Al", "Al", "Al", "Al", "Al", "O", "O", "O", "O", "O", "O", "O", "O", "Zn", "Zn", "Zn", "Zn", "O", "O", "O", "O", "O", "O", "O", "O", "Al", "Al", "Al", "Al", "Al", "Al", "Al", "Al", "O", "O", "O", "O", "O", "O", "O", "O", "Zn", "Zn", "Pt", "Pt", "Pt", "Pt", "Pt", "Pt", "Pt", "Pt", "Pt", "Pt", "Pt", "Pt", "Pt", "Pt", "Pt", "Pt", "Pt", "Pt", "Pt", "Pt", "Pt", "Pt", "Pt", "Pt", "Pt", "Pt", "Pt", "Pt", "Pt", "Pt", "Pt", "Pt", "Pt", "Pt", "Pt", "Pt", "Pt", "Pt", "Pt", "Pt", "Pt", "Pt", "Pt", "Pt", "Pt", "Pt", "Pt", "Pt", "Pt", "Pt", "Pt", "Pt", "Pt", "Pt", "Pt", "Pt", "Pt", "Pt", "Pt", "Pt", "Pt", "Pt", "Pt", "Pt", "Pt", "Pt", "Pt", "Pt", "Pt", "Pt", "Pt", "Pt", "Pt", "Pt", "Pt", "Pt", "Pt", "Pt", "Pt", "Pt"], "positions_angstrom": [[-7.084, 7.123, 5.756], [-1.383, 1.423, 5.756], [-0.003, 11.272, 5.501], [-5.703, 5.571, 5.501], [-11.399, 5.433, 5.569], [-5.698, 11.134, 5.569], [-0.006, 8.817, 5.57], [-5.706, 3.117, 5.57], [-11.4, 2.979, 5.5], [-5.7, 8.68, 5.5], [-7.091, 4.245, 5.832], [-1.391, 9.946, 5.832], [-1.383, 4.301, 5.815], [-7.084, 10.002, 5.815], [-10.012, 4.306, 5.831], [-4.312, 10.006, 5.831], [-4.32, 4.248, 5.815], [-10.02, 9.949, 5.815], [-8.465, 5.52, 5.778], [-2.764, 11.221, 5.778], [-2.939, 5.522, 5.758], [-8.64, 11.222, 5.758], [-8.64, 3.028, 5.777], [-2.939, 8.729, 5.777], [-2.764, 3.028, 5.759], [-8.465, 8.729, 5.759], [-10.009, 1.43, 5.75], [-4.309, 7.131, 5.75], [-0.0, 7.126, 6.504], [-5.701, 1.425, 6.504], [-9.803, 4.288, 7.665], [-4.103, 9.989, 7.665], [-4.108, 4.261, 7.643], [-9.809, 9.962, 7.643], [-7.301, 4.26, 7.666], [-1.6, 9.961, 7.666], [-1.594, 4.288, 7.643], [-7.295, 9.989, 7.643], [-8.533, 2.848, 7.783], [-2.833, 8.549, 7.783], [-2.872, 2.85, 7.751], [-8.572, 8.551, 7.751], [-8.57, 5.701, 7.784], [-2.869, 0.0, 7.784], [-2.83, 5.699, 7.75], [-8.531, 11.4, 7.75], [-1.552, 7.122, 7.805], [-7.253, 1.421, 7.805], [-7.334, 7.128, 7.784], [-1.633, 1.427, 7.784], [-4.069, 7.121, 7.783], [-9.77, 1.421, 7.783], [-9.851, 7.128, 7.806], [-4.15, 1.427, 7.806], [0.0, 9.976, 8.729], [-5.701, 4.276, 8.729], [0.0, 4.276, 8.729], [-5.701, 9.976, 8.729], [-2.841, 8.376, 9.669], [-8.544, 2.649, 9.666], [-8.559, 8.417, 9.612], [-2.845, 2.692, 9.651], [-2.841, 5.864, 9.665], [-8.546, 0.135, 9.617], [-8.559, 5.888, 9.649], [-2.842, 0.15, 9.661], [-9.955, 1.431, 9.663], [-4.284, 7.12, 9.696], [-9.955, 7.113, 9.702], [-4.286, 1.42, 9.706], [-1.414, 7.125, 9.731], [-7.133, 1.427, 9.688], [-1.4, 1.424, 9.672], [-7.152, 7.108, 9.658], [-0.023, 2.69, 9.8], [-5.706, 8.362, 9.805], [-11.408, 8.376, 9.865], [-5.665, 2.684, 9.813], [-11.379, 0.174, 9.808], [-5.665, 5.866, 9.794], [-0.047, 5.864, 9.849], [-5.71, 0.172, 9.822], [-8.54, 5.744, 11.987], [-2.793, 12.521, 12.636], [-2.823, 4.284, 10.825], [-8.549, 9.974, 10.817], [-1.123, 7.139, 11.8], [-6.972, 1.491, 11.622], [-1.211, 1.412, 11.61], [-7.028, 7.048, 11.582], [-10.113, 1.5, 11.613], [-4.554, 7.113, 11.684], [-10.06, 7.051, 11.624], [-4.452, 1.396, 11.633], [-11.272, 11.398, 11.673], [-5.758, 5.656, 11.629], [0.063, 5.666, 11.688], [-5.804, 11.384, 11.679], [-11.26, 8.562, 11.724], [-5.716, 2.871, 11.654], [0.03, 2.883, 11.651], [-5.832, 8.546, 11.655], [-10.115, 4.262, 11.82], [-4.523, 9.958, 11.783], [-10.153, 9.984, 11.833], [-4.5, 4.263, 11.856], [-1.16, 10.005, 11.886], [-6.98, 4.258, 11.78], [-1.186, 4.278, 11.928], [-6.933, 9.97, 11.808], [-2.815, 9.938, 10.831], [-8.545, 2.841, 11.877], [-19.853, 13.046, 14.581], [-15.549, 13.119, 14.597], [-17.686, 14.545, 14.522], [-19.881, 16.009, 14.556], [-10.768, 11.723, 14.614], [-12.96, 13.3, 14.719], [-15.476, 15.899, 13.968], [-17.604, 17.363, 14.509], [-19.902, 18.784, 14.58], [-10.664, 14.551, 14.594], [-12.929, 15.94, 14.119], [-15.481, 18.749, 13.737], [-17.618, 20.131, 14.537], [-19.915, 10.17, 14.603], [-10.803, 17.421, 14.652], [-12.962, 18.781, 13.887], [-15.503, 10.182, 13.842], [-17.657, 11.535, 14.561], [-10.84, 8.836, 14.637], [-12.967, 10.312, 13.978], [-19.114, 11.56, 16.884], [-14.446, 10.955, 16.058], [-16.77, 12.636, 16.911], [-19.049, 14.411, 16.86], [-10.015, 10.327, 16.87], [-12.31, 12.064, 16.953], [-14.597, 14.014, 16.889], [-16.79, 15.722, 16.847], [-19.025, 17.302, 16.85], [-9.973, 13.232, 16.892], [-12.252, 15.015, 16.818], [-14.474, 16.633, 16.21], [-16.671, 18.504, 16.866], [-19.027, 20.151, 16.88], [-9.939, 16.115, 16.894], [-12.36, 17.906, 16.872], [-14.44, 19.376, 15.992], [-16.607, 9.825, 16.845], [-9.953, 18.927, 16.892], [-12.443, 9.308, 16.856], [-18.346, 10.14, 19.116], [-13.785, 9.57, 19.116], [-16.065, 11.28, 19.116], [-18.346, 12.99, 19.116], [-9.225, 9.0, 19.116], [-11.505, 10.71, 19.116], [-13.785, 12.42, 19.116], [-16.065, 14.13, 19.116], [-18.346, 15.841, 19.116], [-9.225, 11.85, 19.116], [-11.505, 13.56, 19.116], [-13.785, 15.271, 19.116], [-16.065, 16.981, 19.116], [-18.346, 18.691, 19.116], [-9.225, 14.701, 19.116], [-11.505, 16.411, 19.116], [-13.785, 18.121, 19.116], [-16.065, 19.831, 19.116], [-9.225, 17.551, 19.116], [-11.505, 19.261, 19.116], [-19.866, 13.18, 21.382], [-15.305, 12.61, 21.382], [-17.586, 14.32, 21.382], [-19.866, 16.031, 21.382], [-10.745, 12.04, 21.382], [-13.025, 13.75, 21.382], [-15.305, 15.461, 21.382], [-17.586, 17.171, 21.382], [-19.866, 18.881, 21.382], [-10.745, 14.891, 21.382], [-13.025, 16.601, 21.382], [-15.305, 18.311, 21.382], [-17.586, 20.021, 21.382], [-19.866, 10.33, 21.382], [-10.745, 17.741, 21.382], [-13.025, 19.451, 21.382], [-15.305, 9.76, 21.382], [-17.586, 11.47, 21.382], [-10.745, 9.19, 21.382], [-13.025, 10.9, 21.382]]}, "notes_on_the_results": {"warnings": ["The ceramic's top, from which the height is taken, is at its highest Zn, and 0.68 Å above the bare face's. Of the atoms in its outer 1 Å, 3 of 4 Zn have risen by 0.17 to 0.93 Å, 1 of 16 O has risen by 0.10 Å, 1 of 4 Zn has sunk by 0.87 Å and 3 of 16 O have sunk by 0.14 to 0.18 Å. The rest have kept their heights within 0.1 Å.", "Relaxed from where they part, the two sides would give 1.19 J/m². The work to part is less, since a side lies lower when it's relaxed as it was first made."]}, "run_times": ["search of a film's placings with PET-MAD (192 atoms): 223 s on 16 vCPUs (Intel Xeon).", "r²SCAN+rVV10 relaxation of a slab, 5 runs (80 to 192 atoms): 71 to 2,222 s each on 16 vCPUs (AMD EPYC, Intel Xeon).", "r²SCAN+rVV10 levels of a slab (192 atoms): 92 s on 16 vCPUs (AMD EPYC)."]}